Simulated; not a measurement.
{"formula": "K5AgSb2", "space_group": "R-3m", "property": "refractive index and optical absorption", "method": {"name": "r²SCAN+rVV10 by independent particles, moved to HSE06's gap, without excitons, local fields, phonons or spin–orbit coupling", "program": "dft", "known_error": "In our tests on 54 crystals with direct gaps over 1.2 eV, it missed the refractive index measured below the gap by 3% on average, while Abbe numbers were about a quarter too high, and absorption near the edge was often only half the measured."}, "notes": ["If p, d or f levels of Sb form a band edge, spin–orbit coupling mixes them, which can brighten a weak or forbidden transition, though not one that parity forbids.", "The onsets share the error of HSE06's gap. In our tests on 80 compounds of Cu or Ag, HSE06 missed the measured gap by 0.35 eV on average, and was usually too narrow.", "The remaining notes are on the crystal's structure and ground state.", "The gap in r²SCAN+rVV10 is typically 20 to 30% too narrow, by our tests.", "With spin–orbit coupling a gap in r²SCAN+rVV10 is usually too narrow, so it needn't be nearer the real one than the gap without."], "caution": "Some of these results are doubtful; see the notes after them.", "structure": {"cell": {"a": 5.915, "c": 28.812}, "sites": [["K", "3a", 0, 0, 0], ["K", "6c", 0, 0, 0.131], ["K", "6c", 0, 0, 0.2833], ["Ag", "3b", 0, 0, 0.5], ["Sb", "6c", 0, 0, 0.4077]], "relaxed_in": "r²SCAN+rVV10", "starting_structure": "a calculated one from the Open Quantum Materials Database"}, "values": {"refractive_index_at_long_wavelengths": 2.55, "electronic_permittivity": 6.51, "refractive_index_at_589_nm": 3.54, "refractive_index_at_589_nm_by_polarisation": {"across c": 2.88, "along c": 4.58}, "birefringence_at_long_wavelengths": 0.518, "birefringence_at_589_nm": 1.693, "abbe_number": null, "onset_of_direct_absorption_at_1_per_μm_eV": 1.9, "onset_above_band_gap_eV": 0.46, "onset_of_direct_absorption_at_10_per_μm_eV": 2.17, "direct_absorption_at_589_nm_per_μm": 4.8, "efficiency_of_an_ideal_solar_cell_0.5_μm_thick_by_direct_absorption_percent": 19.4}, "ground_state": {"method": "r²SCAN+rVV10", "program": "dft", "energy_above_hull_meV_per_atom": 0, "magnetic_order": "none"}, "notes_on_the_results": {"notes": ["Every transition is moved up by 0.15 eV, which makes the least direct gap 1.61 eV, as in HSE06. The band gap in HSE06 is 1.44 eV, and without phonons nothing is absorbed between the two.", "The transition across r²SCAN+rVV10's least direct gap, at Γ, is forbidden or nearly so: its Kane energy 2|p|²/m is under 0.01 eV. The first transition at that point whose mean Kane energy is 1 eV or more lies 0.31 eV higher.", "The polarisations' onsets lie close together: their spread, from where one reaches 1 per μm to where all do, is 0.04 eV.", "Up to 9 eV, the mean ε₂, smoothed by 0.1 eV, has peaks of 12 at 3.1 eV, 11 at 3.8 eV and 1.7 at 7.1 eV.", "Light of 589 nm lies above the direct gap, so the index there is the real part of a complex one, which we haven't tested and which can change fast with the wavelength. The mean index rises by 0.2362 from 656 to 486 nm, for an Abbe number of 10.8, which doesn't count, since the crystal absorbs at or near those wavelengths.", "Sunlight (AM1.5G) offers 31.3 mA/cm² above the band gap of 1.44 eV, of which a film 500 nm thick on a mirror, with no reflection at its front, absorbs 18.7 by direct transitions. With only the radiative loss of a perfect absorber with that gap, a film's efficiency would be 19.4%.", "Spin–orbit coupling, which is left out, narrows the least direct gap by 0.16 eV, and may move the onsets by as much. The absorption at 589 nm could then be much stronger."]}, "run_times": {"this_property": ["HSE06 single point with band energies (8 atoms, 64 k-points, bands at 2 k-points): 16 s on 16 vCPUs (AMD EPYC).", "r²SCAN+rVV10 single point with independent-particle optics (8 atoms, 64 k-points, 97 bands, k·p interpolation between the k-points): 37 s on 4 vCPUs (Intel Xeon).", "r²SCAN+rVV10 single point with independent-particle optics (8 atoms, 64 k-points, 1 k-point for the optics, 15 empty bands): 25 s on 4 vCPUs (Intel Xeon).", "Together these used 8.4 vCPU-minutes."]}}